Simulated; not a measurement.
{"formula": "Ho2Cr2C3", "space_group": "C2/m", "property": "Bader charges", "method": {"name": "r²SCAN, with Bader's analysis of the density", "program": "our DFT code", "known_error": "In our tests on ten compounds of lanthanides with 4f in the core, our DFT code's charge on the lanthanide was 0.03 to 0.08 e higher than VASP's, and no other element's differed by more."}, "notes": ["A Bader charge is not an oxidation state: in a salt it's usually smaller, and in an alloy it also counts how the atoms share the space.", "Our own script averages the atoms' charges, and gives any maximum of the density on a bond between two like atoms of a non-metal or metalloid to those atoms.", "Electrons between the atoms, as in an electride, count as an atom's unless the density has a maximum there.", "The remaining notes are on the crystal's structure and ground state.", "Ho is calculated as trivalent, with its 4f electrons held in the core, so their moment and levels are left out. Its PAW file is pslibrary's, regenerated with an added f projector that was set by agreement with VASP.", "r²SCAN can give a metal moments that are too large, or that the real one lacks, and can choose the wrong order."], "values": {"mean_charges_e": {"Ho": 1.64, "Cr": 0.98, "C": -1.74}, "mean_basin_volumes_Å3": {"Ho": 15.2, "Cr": 10.7, "C": 13.6}}, "structure": {"cell": {"a": 10.382, "b": 3.369, "c": 5.51, "beta": 105.88}, "sites": [["Ho", "4i", 0.3937, 0, 0.6832], ["Cr", "4i", 0.1559, 0, 0.8886], ["C", "2a", 0, 0, 0], ["C", "4i", 0.2857, 0, 0.2305]], "relaxed_in": "r²SCAN", "starting_structure": "a calculated one from the Materials Project"}, "ground_state": {"method": "r²SCAN", "program": "our DFT code", "energy_above_hull_meV_per_atom": 0, "magnetic_order_without_4f_moments": "antiferromagnetic"}, "run_times": {"this_property": ["Our DFT code, r²SCAN single point with Bader charges (14 atoms, 486 k-points, spin-polarised): 1.7 min on 16 vCPUs (AMD EPYC)."]}}